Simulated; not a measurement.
{"formula": "BaBPO5", "space_group": "P3_121", "property": "vacancy", "of": {"defect": "P vacancy", "charge": 0}, "method": {"name": "r²SCAN supercell, relaxed in a fixed cell", "program": "dft", "known_error": "In 25 pure metals the vacancy's energy was 0.3 eV from the measured one on average and up to 1.1 eV off, and five vacancies other than O's in compounds with a gap were 0.2 to 1.1 eV too low; no alloy or metallic compound was checked, and of magnetic compounds only two oxides, whose O vacancies were 0.3 and 0.9 eV too high."}, "notes": ["It is in a supercell of 72 atoms that repeats every 10.0 Å.", "In the compound the chemical potential of P is at most its element's, and wherever it is lower, the vacancy costs less by as much.", "Only the neutral defect was calculated, though in a crystal with a gap a charged one may cost less.", "The remaining notes are on the crystal's structure and ground state.", "The gap in r²SCAN is typically 20 to 30% too narrow, by our tests."], "values": {"formation_energy_with_its_atom_put_in_its_element_eV": 11.86, "the_same_with_no_atom_moved_eV": 16.24, "element_as": "black P (space group Cmce; measured enthalpies usually start from red P or else from white P, which lies higher)", "change_of_net_moment_muB": 1.0}, "structure": {"cell": {"a": 7.136, "c": 6.996}, "sites": [["Ba", "3a", 0.3939, 0, "1/3"], ["B", "3a", 0.9068, 0, "1/3"], ["P", "3b", 0.389, 0, "5/6"], ["O", "3b", 0.9596, 0, "5/6"], ["O", "6c", 0.1391, 0.3216, 0.0368], ["O", "6c", 0.1432, 0.5702, 0.2994]], "relaxed_in": "r²SCAN", "starting_structure": "a calculated one from the Materials Project"}, "ground_state": {"method": "r²SCAN", "program": "dft", "energy_above_hull_meV_per_atom": 0, "magnetic_order": "none"}, "notes_on_the_results": {"notes": ["Relaxing moves the nearest atoms: 4 O by between 0.12 Å inwards and 0.02 Å outwards. That counts only the distance from the site, and the whole move is up to 0.91 Å. The distances that shorten by 0.4 Å or more, to under 3.6 Å, are 1 O–O from 2.57 to 1.32 Å, 1 O–O from 2.50 to 1.47 Å, 2 B–O from 2.92 to 2.34 Å, 2 O–O from 3.53 to 2.86 Å, 2 B–O from 4.18 to 3.54 Å, 4 O–O from 3.70 to 3.18 Å and 2 more, which may include new bonds.", "The crystal's gap in r²SCAN is 6.40 eV, and the vacancy leaves 2.0 electrons in it, about 0.5 eV above the valence band, and 1.0 electrons in it, about 0.9 eV above the valence band, and 1.0 electrons in it, about 1.9 eV above the valence band, and 1.0 electrons in it, about 2.4 eV above the valence band, and 1.0 empty states in it, about 3.3 eV above the valence band, and 2.0 empty states in it, about 5.2 eV above the valence band.", "A learned potential (PET-OMat) gave DFT its first guess. It also pushed the atoms around this vacancy to look for other minima, and the lowest that it reached in that way led DFT to the same energy as another starting structure. Eight further starting structures for DFT had a new bond or two between the vacancy's anions, or one anion moved into the empty site. One of the first kind gave the lowest form. Also relaxed: the same site from its first guess, 0.04 eV higher (its largest move is O's 2.19 Å, its shortest new contact is O–O at 1.26 Å and its highest filled level lies about 0.4 eV above the valence band); the same site from the undistorted crystal, 0.09 eV higher (its largest move is O's 2.24 Å, its shortest new contact is O–O at 1.27 Å and its highest filled level lies about 0.6 eV above the valence band); the same site from a starting structure with an anion in the empty site, 0.26 eV higher (its largest move is O's 1.57 Å, its shortest new contact is O–O at 1.28 Å and its highest filled level lies about 0.7 eV above the valence band); the same site from a starting structure with bonded anions, 0.48 eV higher; the same site from a starting structure with bonded anions, 0.95 eV higher."]}, "run_times": {"this_property": ["The learned potential PET-OMat, relaxations of a supercell with a vacancy (71 atoms, 1 defect position): 2.2 min on 16 vCPUs (AMD EPYC).", "r²SCAN relaxation in a fixed cell, 23 runs (9 k-points): from 15 s (72 atoms, 5 steps) to 3.3 min (71 atoms, 29 steps) on 16 vCPUs, summing to 29 min.", "r²SCAN single point, 27 runs (71 atoms, spin-polarised): from 16 s (9 k-points) to 2.4 min (3×3×3 k-mesh) on 16 vCPUs, summing to 25 min.", "r²SCAN single point, 2 runs (24 atoms): 20 s (3×3×3 k-mesh) and 38 s (81 k-points) on 4 vCPUs (Intel Xeon).", "Together these used 15 vCPU-hours.", "Its runs, timed or not, include those on the perfect crystal, but not any shared ones behind its element's energy."]}}